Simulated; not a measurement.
{"formula": "Sr6Al7O16F", "space_group": "I-42d", "property": "point defect", "of": {"defect": "O vacancy", "site": ["O", "16e", 0.0669, 0.1907, 0.3119]}, "method": {"name": "HSE06 supercell at one k-point, with the atoms held where r²SCAN left them after a search in PBEsol, and corrected for its size", "program": "VASP 6.6.1, with our DFT code for the band gap and the permittivities, and pydefect 0.10.1 for the correction", "known_error": "Seven anion vacancies' levels were 0.5 eV from measured ones on average."}, "notes": ["The remaining notes are on the crystal's structure and ground state.", "The gap in r²SCAN is typically 20 to 30% too narrow, by our tests."], "caution": "Some of these results are doubtful; see the notes after them.", "structure": {"cell": {"a": 12.376, "c": 12.187}, "sites": [["Sr", "8c", 0, 0, 0.2993], ["Sr", "8d", 0.1057, 0.25, 0.125], ["Sr", "8d", 0.6403, 0.25, 0.125], ["Al", "4a", 0, 0, 0], ["Al", "8d", 0.3731, 0.25, 0.125], ["Al", "16e", 0.0163, 0.7301, 0.392], ["O", "16e", 0.0378, 0.2021, 0.7262], ["O", "16e", 0.048, 0.6021, 0.3373], ["O", "16e", 0.0669, 0.1907, 0.3119], ["O", "16e", 0.1474, 0.7153, 0.8309], ["F", "4b", 0, 0, 0.5]], "relaxed_in": "r²SCAN", "starting_structure": "a guess, made by putting other elements into another crystal's structure, and relaxing or resizing it with learned potentials"}, "values": {"host_band_gap_eV": 5.26, "stable_charges": [2, 0], "further_charges_may_be_stable": true, "transition_levels": [{"charges": "+2/0", "above_valence_band_eV": 4.46, "below_conduction_band_eV": 0.81}]}, "ground_state": {"method": "r²SCAN", "program": "our DFT code", "energy_above_hull_meV_per_atom": 1, "magnetic_order": "none"}, "notes_on_the_results": {"notes": ["Charges from +2 to 0 were calculated, in a supercell of 60 atoms whose images lie 10.7 Å apart. There, at one mean-value k-point, away from Γ, VASP relaxed eight defect structures with PBEsol, and then, with r²SCAN, the best at each charge that the defect held. A relaxation stops, often at its first step in the second functional, once it is predicted to gain under 4 meV more in the first or 8 meV in the second, and that gain is counted. One that runs out of steps may have up to 50 meV left. The size correction (after Kumagai and Oba) uses a static permittivity of 9.0 to 9.4 by axis. Of three sites it is on the one that is lowest at a charge of +2, by 0.25 and 3.75 eV in PBEsol. Its other charges were started only there, and on another site its levels may differ. Of the four sites that O has, only three were calculated.", "VASP then ran HSE06 on three of the defect's structures and on the perfect cell, with the atoms held. Those are the states that were stable in r²SCAN or might become so, and the hybrid hasn't tested any other charge. The valence-band top is the perfect cell's highest level, moved by r²SCAN's step from its k-point to the true top, and the gap of 5.3 eV is HSE06's by our DFT code.", "As the Fermi level rises through the gap, the defect's charge goes from +2 to 0. (+2/0) lies 4.46 eV above the valence-band top and 0.81 eV below the conduction-band bottom. It takes more than one electron at once (negative U), and there the charge +1 lies 0.22 eV higher. No negative state was found to be stable in the gap.", "Counting from the valence-band top, the study from r²SCAN's energies, in the same gap, has (+2/0) at 4.46 eV.", "At a charge of +2, one F atom nearby moves 3.2 Å, into the empty site, and then has 1 Al at 1.78 Å and 2 Sr at 2.65 Å. At a charge of 0, its nearest Al (at first 1.72 Å away) moves about 0.1 Å inwards.", "No run was made at a negative charge, since the search stops where PBEsol shows no level of the defect's own for more electrons, so such a state isn't ruled out.", "At a charge of +2 it has in effect become F on O's site beside a vacancy of F. No barrier to that change was calculated, so a plain vacancy may persist, with other levels. Only the nearest neighbours are listed, so longer bonds may be left out.", "HSE06 often makes so wide a gap too narrow, by a few tenths of an eV or, in the widest, by over 2 eV, so levels may lie further from one edge or both than is given, and one just inside the true gap may be missed."]}, "run_times": {"this_property": ["Our DFT code, r²SCAN single point (60 atoms, 16 k-points): 46 s on 4 vCPUs (Intel Xeon).", "Our DFT code, HSE06 single point (60 atoms, 2×2×2 k-mesh): 3.4 min on 32 vCPUs (Intel Xeon).", "Our DFT code, r²SCAN single point with band energies (60 atoms, 3×3×3 k-mesh, bands at 4 k-points): 20 s on 16 vCPUs (Intel Xeon).", "Our DFT code, r²SCAN DFPT Γ-point phonons, permittivity and Born charges with their ground state (60 atoms, 16 k-points, further k-points of its own for the field's response): 4.0 min on 16 vCPUs (Intel Xeon).", "pydefect, finite-size charge corrections, 10 runs: 2 to 4 s each on 4 vCPUs, summing to 24 s.", "Its runs, timed or not, include those on the perfect crystal, and the semilocal search for the defect's structures."]}}